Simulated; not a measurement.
{"formula": "SrAu2SnSe4", "space_group": "I222", "property": "point defect", "of": {"defect": "Se vacancy"}, "method": {"name": "DD-RSH-CAM supercell at one k-point, with the atoms held where r²SCAN+rVV10 left them after a search in PBEsol, and corrected for its size", "program": "VASP 6.6.1, with our DFT code for the band gap and the permittivities, and pydefect 0.10.1 for the correction", "known_error": "Seven anion vacancies' levels were 0.2 eV from measured ones on average."}, "notes": ["Charges from +2 to 0 were calculated, in a supercell of 48 atoms whose images lie 11.4 Å apart. There, at one mean-value k-point, away from Γ, VASP relaxed six defect structures with PBEsol, and then, with r²SCAN+rVV10, the best at each charge that the defect held. A relaxation stops, often at its first step in the second functional, once it is predicted to gain under 4 meV more in the first or 8 meV in the second, and that gain is counted. One that runs out of steps may have up to 50 meV left. The size correction (after Kumagai and Oba) uses a static permittivity of 9 to 20 by axis."], "caution": "Some of these results are doubtful; see the notes after them.", "values": {"host_band_gap_eV": 1.56, "stable_charges": [0], "further_charges_may_be_stable": true, "transition_levels": []}, "structure": {"cell": {"a": 6.806, "b": 7.849, "c": 8.288}, "sites": [["Sr", "2a", 0, 0, 0], ["Au", "4h", 0.5, 0.3105, 0], ["Sn", "2d", 0, 0.5, 0], ["Se", "8k", 0.2136, 0.3077, 0.1776]], "relaxed_in": "r²SCAN+rVV10", "starting_structure": "a calculated one, made by putting other elements into a structure from the Materials Project or the Crystallography Open Database and relaxing it with the learned potential PET-OMat"}, "ground_state": {"method": "r²SCAN+rVV10", "program": "our DFT code", "energy_above_hull_meV_per_atom": 54, "magnetic_order": "none"}, "notes_on_the_results": {"notes": ["VASP then ran DD-RSH-CAM on one of the defect's structures and on the perfect cell, with the atoms held. Those are the states that were stable in r²SCAN or might become so, and the hybrid hasn't tested any other charge. The valence-band top is the perfect cell's highest level, moved by r²SCAN's step from its k-point to the true top, and the gap of 1.6 eV is DD-RSH-CAM's by our DFT code. These values leave out spin–orbit coupling, which narrows the ground state's gap by 0.03 eV. DD-RSH-CAM's share of exact exchange falls from 100% at short range to 13% at long range, which is the inverse of the crystal's electronic permittivity, and is half way between at 0.4 Å. Where a band edge is made of d levels whose shell isn't full, DD-RSH-CAM's gap can be far too wide: by 1 to 3 eV in the monoxides from MnO to NiO (Liu et al., 2020, J. Phys.: Condens. Matter 32, 015502). In our tests it is 0.7 eV too wide in TiO₂, whose shell is empty, and in LiCoO₂, whose cobalt has no moment, it is 6.5 eV where HSE06 gives 4.2.", "The defect is neutral at every Fermi level, with no level found in the gap. No positive state was found to be stable in the gap. No negative state was found to be stable in the gap.", "Counting from the valence-band top, the study from r²SCAN+rVV10's energies, in HSE06's gap of 1.3 eV, has no level in the gap.", "At a charge of 0, its nearest Au (at first 2.44 Å away) moves about 0.55 Å inwards, and its nearest Sn (at first 2.56 Å away) moves about 0.3 Å inwards.", "No run was made at a negative charge, since the search stops where PBEsol shows no level of the defect's own for more electrons, so such a state isn't ruled out.", "The remaining notes are on the crystal's structure and ground state.", "At its size, the gap in r²SCAN+rVV10 is typically 20 to 40% too narrow, by our tests, and can be under half the real one."]}, "run_times": {"this_property": ["Our DFT code, r²SCAN DFPT permittivity and Born charges with their ground state (8 atoms, 108 k-points, further k-points of its own for the field's response): 51 s on 16 vCPUs (AMD EPYC).", "Our DFT code, RPA@r²SCAN dielectric matrix at one q-point with its ground state (8 atoms, 3 k-points, 924 empty bands, 150 eV screening cutoff): 20 s on 16 vCPUs (Intel Xeon).", "Our DFT code, DD-RSH-CAM single point (8 atoms, 4×4×4 k-mesh): 59 s on 16 vCPUs (Intel Xeon).", "Our DFT code, DD-RSH-CAM's screened stand-in single point with band energies (8 atoms, 4×4×4 k-mesh, bands at 1 k-point): 69 s on 16 vCPUs (Intel Xeon).", "Our DFT code, r²SCAN single point, 2 runs (8 atoms): 11 s (45 k-points) and 18 s (192 k-points) on 4 vCPUs (AMD EPYC).", "Our DFT code, r²SCAN single point with band energies, 2 runs (8 atoms, 108 k-points): 18 s (bands at 8 k-points) and 38 s (bands at 95 k-points) on 4 vCPUs (AMD EPYC).", "Our DFT code, HSE06 single point with band energies (8 atoms, 4×4×4 k-mesh, bands at 1 k-point): 74 s on 16 vCPUs (Intel Xeon).", "Our DFT code, r²SCAN single point with band energies (8 atoms, 108 k-points, bands at 4 k-points): 7 s on 4 vCPUs (AMD EPYC).", "Our DFT code, r²SCAN DFPT Γ-point phonons, permittivity and Born charges with their ground state (8 atoms, 108 k-points, further k-points of its own for the field's response): 93 s on 16 vCPUs (Intel Xeon).", "Our DFT code, r²SCAN DFPT Γ-point phonons with their ground state (8 atoms, 384 k-points): 3.1 min on 16 vCPUs (Intel Xeon).", "pydefect, finite-size charge corrections, 3 runs: 2 s each on 4 vCPUs (AMD EPYC), summing to 6 s.", "Its runs, timed or not, include those on the perfect crystal, and the semilocal search for the defect's structures."]}}